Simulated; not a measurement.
{"formula": "Ca4BiAsBr2", "space_group": "P2/m", "property": "Bader charges", "method": {"name": "r²SCAN+rVV10, with Bader's analysis of the density", "program": "our DFT code", "known_error": "In our tests on over 100 crystals, our DFT code's and VASP's mean charges of an element differed by 0.01 e in the median, and by about 0.3 e at most, in perchlorates, where our DFT code's match a calculation with all the electrons."}, "notes": ["A Bader charge is not an oxidation state: in a salt it's usually smaller, and in an alloy it also counts how the atoms share the space.", "Our own script averages the atoms' charges, and gives any maximum of the density on a bond between two like atoms of a non-metal or metalloid to those atoms.", "The values leave out spin–orbit coupling.", "The remaining notes are on the crystal's structure and ground state.", "Without spin–orbit coupling, the gap in r²SCAN+rVV10 of a compound of Pb, Bi or Po can be far wider than the real one, as it is in PbTe and Bi₂Te₃.", "With spin–orbit coupling a gap in r²SCAN+rVV10 is usually too narrow, so it needn't be nearer the real one than the gap without."], "structure": {"cell": {"a": 7.492, "b": 4.43, "c": 7.72, "beta": 110.22}, "sites": [["Ca", "2m", 0.2152, 0, 0.7273], ["Ca", "2n", 0.2202, 0.5, 0.2554], ["Bi", "1a", 0, 0, 0], ["As", "1f", 0, 0.5, 0.5], ["Br", "1e", 0.5, 0.5, 0], ["Br", "1g", 0.5, 0, 0.5]], "relaxed_in": "r²SCAN+rVV10", "starting_structure": "a calculated one from the Alexandria database"}, "values": {"mean_charges_e": {"Ca": 1.45, "Bi": -1.92, "As": -2.04, "Br": -0.91}, "mean_basin_volumes_Å3": {"Ca": 15.3, "Bi": 51.4, "As": 44.1, "Br": 41.8}}, "ground_state": {"method": "r²SCAN+rVV10", "program": "our DFT code", "energy_above_hull_meV_per_atom": 73, "magnetic_order": "none"}, "run_times": {"this_property": ["Our DFT code, r²SCAN+rVV10 single point with Bader charges (8 atoms, 168 k-points): 27 s on 4 vCPUs (Intel Xeon)."]}}